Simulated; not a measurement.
{"formula": "SrGa2Al2", "space_group": "I4/mmm", "property": "Bader charges", "method": {"name": "r²SCAN, with Bader's analysis of the density", "program": "our DFT code", "known_error": "In our tests on over 100 crystals, our DFT code's and VASP's mean charges of an element differed by 0.01 e in the median, and by about 0.3 e at most, in perchlorates, where our DFT code's match a calculation with all the electrons."}, "notes": ["A Bader charge is not an oxidation state: in a salt it's usually smaller, and in an alloy it also counts how the atoms share the space.", "Our own script averages the atoms' charges, and gives any maximum of the density on a bond between two like atoms of a non-metal or metalloid to those atoms.", "Electrons between the atoms, as in an electride, count as an atom's unless the density has a maximum there."], "caution": "The crystal's structure or ground state is in some doubt; see the notes after the results.", "values": {"mean_charges_e": {"Sr": 1.36, "Ga": -1.16, "Al": 0.47}, "mean_basin_volumes_Å3": {"Sr": 19.7, "Ga": 26.8, "Al": 17.7}}, "structure": {"cell": {"a": 4.483, "c": 10.816}, "sites": [["Sr", "2a", 0, 0, 0], ["Ga", "4d", 0, 0.5, 0.25], ["Al", "4e", 0, 0, 0.3793]], "relaxed_in": "r²SCAN", "starting_structure": "a calculated one from the Alexandria database"}, "ground_state": {"method": "r²SCAN", "program": "our DFT code", "energy_above_hull_meV_per_atom": 68, "magnetic_order": "none"}, "notes_on_the_results": {"notes": ["The remaining notes are on the crystal's structure and ground state.", "The crystal lies 68 meV per atom above another structure of this formula, one from the Materials Project in space group I4/mmm too but with its atoms arranged differently."]}, "run_times": {"this_property": ["Our DFT code, r²SCAN single point with Bader charges (5 atoms, 864 k-points): 13 s on 4 vCPUs (AMD EPYC)."]}}